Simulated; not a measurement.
{"formula": "Ba2BiInTe5", "space_group": "Cmc2_1", "property": "electric field gradients and quadrupole couplings", "method": {"name": "r²SCAN+rVV10", "program": "dft", "known_error": "In our tests on 74 crystals, 83 quadrupole couplings of various elements lay typically 10% from the measured ones, and within 25% four times in five, though small ones can be far off."}, "notes": ["The gradients are for atoms at rest. Vzz is the tensor's principal value of largest size. A coupling is the size of eQVzz/h, for the isotope's tabulated quadrupole moment Q (Stone, IAEA, INDC(NDS)-0833, 2021, and for Bi arXiv:2503.19488). A site's number counts its element's sites in the structure's order. The gradients are calculated with harder PAW data than usual, which can change the gradients at elements other than Bi by about a tenth.", "Spin–orbit coupling is left out, which can move the gradients at and beside Bi, In and Te. In our tests it moved some heavy elements' by next to nothing, and Bi's in Bi₂Se₃ by over half.", "The remaining notes are on the crystal's structure and ground state.", "The ground state's two gaps alone don't show whether spin–orbit coupling has inverted the bands.", "Without spin–orbit coupling, the gap in r²SCAN+rVV10 of a compound of Pb, Bi or Po can be far wider than the real one, as it is in PbTe and Bi₂Te₃.", "With spin–orbit coupling a gap in r²SCAN+rVV10 is usually too narrow, unless the bands are inverted, so it needn't be nearer the real one than the gap without."], "caution": "Some of these results are doubtful; see the notes after them.", "values": {"sites": {"Ba1": {"Vzz_1e21_V_per_m2": -4.86, "asymmetry": 0.71, "isotope": "137Ba", "quadrupole_coupling_size_MHz": 27.7, "highest_NQR_line_MHz": 15.0}, "Ba2": {"Vzz_1e21_V_per_m2": -3.93, "asymmetry": 0.75, "isotope": "137Ba", "quadrupole_coupling_size_MHz": 22.4, "highest_NQR_line_MHz": 12.2}, "Bi": {"Vzz_1e21_V_per_m2": -15.9, "asymmetry": 0.01, "Vzz_axis": "along b (towards a neighbouring Te)", "isotope": "209Bi", "quadrupole_coupling_size_MHz": 162, "highest_NQR_line_MHz": 27.0}, "In": {"Vzz_1e21_V_per_m2": 5.88, "asymmetry": 0.93, "isotope": "115In", "quadrupole_coupling_size_MHz": 110, "highest_NQR_line_MHz": 16.9}, "Te1": {"Vzz_1e21_V_per_m2": -30.6, "asymmetry": 0.88}, "Te2": {"Vzz_1e21_V_per_m2": -33.5, "asymmetry": 0.37}, "Te3": {"Vzz_1e21_V_per_m2": 13.1, "asymmetry": 0.36}, "Te4": {"Vzz_1e21_V_per_m2": 40.7, "asymmetry": 0.17}, "Te5": {"Vzz_1e21_V_per_m2": 37.5, "asymmetry": 0.03}}}, "structure": {"cell": {"a": 4.601, "b": 20.481, "c": 14.047}, "sites": [["Ba", "4a", 0, 0.1135, 0], ["Ba", "4a", 0, 0.1278, 0.3732], ["Bi", "4a", 0, 0.2149, 0.6637], ["In", "4a", 0, 0.4377, 0.2452], ["Te", "4a", 0, 0.0473, 0.6294], ["Te", "4a", 0, 0.2837, 0.0166], ["Te", "4a", 0, 0.3086, 0.323], ["Te", "4a", 0, 0.3583, 0.6846], ["Te", "4a", 0, 0.4962, 0.916]], "relaxed_in": "r²SCAN+rVV10", "starting_structure": "a calculated one from the Alexandria database"}, "ground_state": {"method": "r²SCAN+rVV10", "program": "dft", "energy_above_hull_meV_per_atom": 0, "magnetic_order": "none"}, "notes_on_the_results": {"notes": ["By Löwdin's projections, Bi's p orbital along the axis of Vzz holds 0.85 electrons, and the two across it 0.82 each on average. These counts move charge from anions to cations, so they compare only between sites with like neighbours, and to about 0.03 electron. In our tests an imbalance of under 0.2 electron followed the gradient poorly.", "Where the asymmetry is near 1, Vzz's sign and axis say little."]}, "run_times": {"this_property": ["r²SCAN+rVV10 single point with electric field gradients (18 atoms, 81 k-points, 800 eV cutoff): 2.2 min on 16 vCPUs (AMD EPYC).", "r²SCAN+rVV10 single point (18 atoms, 81 k-points): 44 s on 16 vCPUs (AMD EPYC).", "Together these used 47 vCPU-minutes."]}}